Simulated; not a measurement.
{"formula": "CrAmO4", "space_group": "I4_1/amd", "property": "band gap", "method": {"name": "HSE06, without phonons or spin–orbit coupling", "program": "our DFT code", "known_error": "We have no test on such magnets, and in our tests on four magnetic dioxides of actinides HSE06 missed the measured gap by 0.3 eV on average."}, "notes": ["The least direct gap is taken within one spin.", "With americium this gap may depend on the code: in our one test, of its diiodide, VASP's was 0.4 eV narrower than our DFT code's.", "HSE06 can hold up moments and open a false gap in a compound that is really a metal, as many with one d electron or a mixed valence are.", "HSE06 with spin–orbit coupling isn't set up here for magnets.", "Spin–orbit coupling, which is left out, splits a partly filled f shell, and may change this gap markedly.", "Coordinates of k are in the reciprocal axes of the conventional cell.", "The remaining notes are on the crystal's structure and ground state.", "Nearly all the compounds of Am from which the hull is built are copies of like elements' compounds, so a missing competing phase is likelier than usual.", "A partly filled 5f shell has several states in r²SCAN, and a calculation can end in one that is up to 0.1 eV per atom above the lowest, with another gap and another ranking of the magnetic orders. In our tests against measurement, r²SCAN bound trivalent americium too weakly, by about 0.8 eV for each Am atom, and tetravalent by 0.4. So it can make americium divalent where it really isn't.", "The ground state's moments on americium are the spins alone, without the orbital moments that spin–orbit coupling brings. In trivalent americium, the usual kind, the orbital moment cancels the spin, so americium may really have no moment.", "r²SCAN puts the filled 5f levels of americium too high and the empty ones too low, which can close a gap, and then makes its magnetic order unreliable.", "r²SCAN+U can choose the wrong magnetic order, or give one to a crystal that really has none."], "caution": "The crystal's structure or ground state is in some doubt; see the notes after the results.", "values": {"band_gap_eV": 0.89, "gap_type": "indirect", "valence_top_at": "zone-boundary point k = (0.5, 0, 0.5)", "conduction_bottom_at": "Γ", "least_direct_gap_eV": 1.41, "least_direct_gap_at": "Γ", "band_gap_with_spin_orbit_eV": null, "sizes_of_the_largest_moments_within_atomic_spheres_μB": {"Am": 5.42, "Cr": 0.88}}, "structure": {"origin_choice": 2, "cell": {"a": 7.235, "c": 6.405}, "sites": [["Cr", "4a", 0, 0.75, 0.125], ["Am", "4b", 0, 0.25, 0.375], ["O", "16h", 0, 0.0668, 0.7087]], "relaxed_in": "r²SCAN+U (U = 1 eV on Cr)", "starting_structure": "a guess, made by putting other elements into another crystal's structure, with its cell estimated from like compounds, by learned potentials and a fit to DFT's volumes"}, "ground_state": {"method": "r²SCAN+U", "program": "our DFT code", "energy_above_hull_meV_per_atom": 103, "band_gap_eV": 0.0, "band_gap_with_spin_orbit_eV": 0.0, "magnetic_order": "ferromagnetic"}, "notes_on_the_results": {"notes": ["Both edges belong to the majority spin.", "The structure was relaxed as a metal's, since r²SCAN+U leaves it no gap.", "The remaining notes are on the crystal's structure and ground state.", "Another structure of this formula, one built by analogy with a form of CrUO₄, in space group Pbcn, lies 32 meV per atom below the crystal.", "The Cr ions lie on a symmetry axis and, by a rough count from the net moment, may have their d level partly filled, and no run started from a Jahn–Teller distortion that alternates from ion to ion. So r²SCAN+U could have missed a gap that needs such a distortion, or an order of the orbitals or charges.", "The crystal comes out as a metal with its U, which suits insulators: a U favours moments, and an order of charges or orbitals that would open a gap can be missed.", "Spin–orbit coupling takes the ground state's density of states at the Fermi level from 0.31 to 0.54 per eV per atom. So large a change may come from a sharp peak, and is then unreliable."]}, "run_times": {"this_property": ["Our DFT code, HSE06 single point with band energies, 3 runs (12 atoms, 5×5×5 k-mesh, spin-polarised): from 6.4 min to 8.2 min (both of those: bands at 10 k-points) on 16 vCPUs (Intel Xeon), summing to 22 min.", "Our DFT code, PBEsol+U single point, 2 runs (12 atoms, 3×3×3 k-mesh, spin-polarised): 11 to 18 s each on 4 vCPUs (Intel Xeon).", "Our DFT code, PBEsol+U search for the lowest filling of the orbitals (12 atoms, 3×3×3 k-mesh, spin-polarised, light settings): 1.9 min on 4 vCPUs (Intel Xeon).", "Together these used 6.1 vCPU-hours."]}}